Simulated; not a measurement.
{"formula": "Zr3PdS", "space_group": "Cmcm", "property": "optical response and colour of a metal", "method": {"name": "r²SCAN", "program": "dft", "known_error": "In our tests on 21 metals, its reflectance near 633 nm missed the measured one by 4 percentage points in the median, but by 19 to 28 in copper, TiN and AuAl₂, and in an earlier test by 38 in VN."}, "notes": ["The spectrum is that of independent particles, without local fields or spin–orbit coupling. The free electrons' damping isn't calculated, but taken as 0.1 eV. The transitions between bands are smeared by 0.1 eV, and their lifetimes, which would smooth peaks and dips, are left out.", "A reflectance is a flat surface's at normal incidence, and the colour is that of its mirror reflection in daylight. They and ε are means over polarisations. The film is free-standing and has that mean ε, and the sunlight is AM1.5G. The sphere is far smaller than the wavelength, and a value for a range is a mean over photon energy.", "The lowest plasmon is taken as the first energy at which ε₁ rises through zero with an ε₂ under 2, or under 5 if that zero is sharp. The strongest peak of energy loss can lie far higher. Over 8 eV ε₁ often grazes zero, so the plasmon can be many eV wide, and another zero could have counted. Its energy hasn't been tested against measurement."], "values": {"unscreened_plasma_energy_of_free_electrons_eV": 3.08, "least_unscreened_plasma_energy_over_polarisations_eV": 2.44, "polarisation_of_plasmon_and_onset": "along a", "lowest_plasmon_eV": 15.03, "interband_onset_eV": null, "reflectance_percent": {"450 nm": 45, "550 nm": 55, "633 nm": 60, "650 nm": 60}, "permittivity_at_633_nm": {"ε1": -5.0, "ε2": 21}, "interband_ε2": {"0.5 eV": 64, "0.75 eV": 42, "1 eV": 31, "1.25 eV": 34, "1.5 eV": 30, "2 eV": 20, "3 eV": 11, "5 eV": 7.8}, "plasmonic_quality_−ε1/ε2_at_633_nm": 0.23, "colour_CIELAB": {"L*": 79, "a*": 0, "b*": 9, "C*": 9}, "sunlight_absorbed_by_an_opaque_piece_percent": 43, "daylight_through_a_10_nm_film_percent": 26, "width_of_hyperbolic_range_eV": 0.0, "absorption_of_a_small_sphere_in_water_um2_per_um3": {"400 to 700 nm": 18, "700 to 1350 nm": 4.5}, "mean_interband_ε2_from_800_to_2500_nm": 37}, "structure": {"cell": {"a": 3.588, "b": 11.621, "c": 9.476}, "sites": [["Zr", "4c", 0, 0.0689, 0.25], ["Zr", "8f", 0, 0.3551, 0.066], ["Pd", "4c", 0, 0.7488, 0.25], ["S", "4a", 0, 0, 0]], "relaxed_in": "r²SCAN", "starting_structure": "a calculated one from the Open Quantum Materials Database"}, "ground_state": {"method": "r²SCAN", "program": "dft", "energy_above_hull_meV_per_atom": 12, "magnetic_order": "none"}, "notes_on_the_results": {"notes": ["The DFT code found the electrons' ground state again for the spectrum, with its own PAW datasets, at the structure that an earlier build had relaxed. The spectrum's ε₁ includes, at each photon energy, the part from the empty bands above those that are summed, and from the atoms' cores where their datasets allow that.", "The free electrons' plasma energy is 3.08 eV (3.9 along a, 2.4 along b and 2.8 along c). The plasmon is given for light polarised along a, where the crystal conducts best. That polarisation's ε₁ first rises through zero at 3.23 eV, but with an ε₂ of 9.8 that is too damped to count as a plasmon. The lowest zero that is sharp, or has little loss, is the plasmon at 15.03 eV.", "Up to 8 eV, the mean ε₂ of the transitions between bands has a local peak of 12 at 4.1 eV. For light polarised along a, the ε₂ of the transitions between bands is already over 1 at 0.3 eV, the lowest energy that is looked at, so no onset is given. A clear window, in which it stays under 1 just above the plasmon, is looked for only where the plasmon lies under 5 eV.", "At 633 nm, depending on the polarisation, it reflects 60% along a, 62% along b and 58% along c, a contrast of 4 points.", "The absorption of a small sphere of it in water has no strong, clear peak between 0.5 and 5 eV, but rises to 64 μm² per μm³ by 5 eV. The sphere's plasmon needs ε₁ near −3.5 and a small ε₂.", "From 4.04 eV to 5.54 eV, ε₁ is negative for one polarisation and positive for another, and that is the widest of several such stretches. But to count as hyperbolic it has to be larger in size than ε₂ in both, and no such range is 0.05 eV wide. Within that stretch it comes nearest at 4.33 eV, where ε is −2.7 + 13i along a, −1.2 + 11i along b and 2.0 + 9.8i along c.", "ε₁ only grazes zero at the plasmon of 15.03 eV, so a small change in ε₁ would remove that crossing. At energies just above the plasmon it stays under 0.05, and it turns negative again at 15.32 eV. Its widest positive stretch after that is from 16.88 eV to the spectrum's end, at 24.00 eV."]}, "run_times": {"this_property": ["r²SCAN single point with independent-particle optics (10 atoms, 288 k-points, 100 empty bands, k·p interpolation between 144 of the k-points): 60 s on 16 vCPUs (Intel Xeon)."]}}